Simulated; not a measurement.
{"title": "A matched pair for the selective deposition of Mo: MoCl₅, with tBuCOOH as the inhibitor, on Mo(110) and on Si₃N₄", "precursor": "MoCl₅ [molybdenum pentachloride]", "inhibitor": "tBuCOOH [pivalic acid]", "co-reactant": "H₂ [hydrogen]", "series": ["Selective deposition: MoCl₅ [molybdenum pentachloride], after each inhibitor, on two surfaces. The first is bare Mo(110), and the second is amorphous Si₃N₄ with 4.3 NH₂ and 4.3 NH per nm²"], "method": "Plane-wave PAW DFT, on periodic slabs. Learned potentials quenched any glass and proposed the poses and paths, and r²SCAN+rVV10 refined the lowest, so it gives the structures, bond lengths and charges. The other functionals' energies are single points on those structures, with hybrids only where the slab has a gap. A lower pose or path may exist, and only a few sorts of first reaction were searched. On a layer those were up to three sorts at what is left of the surface, and one attack on the inhibitor.", "known_errors": "Such calculations failed our test of whether they predict a measured selectivity. A kinetic rule, which we fixed beforehand, turned their energies into a call of growth on one surface, on the other, or with no selectivity. It was right for 22 of 50 published cases (44%), where always saying “no selectivity” is right for 25. Of the 25 selective cases it got 6 and had 3 backwards, and it called 9 of the other 25 selective. Where all the functionals agreed it was right for 19 of 38. On 24 further cases it got 11, as does that same guess. This tests the slabs, the energies and that rule together, and says nothing of any one energy's accuracy. The simpler comparisons of rates that are given here weren't tested themselves, and neither they nor the methods' agreement should be read as a forecast of whether or where a film grows. Each surface is one small, ideal patch, which is taken to stay as it is. A rate is that of the most reactive site that was found, however scarce, so a face with few such sites can seem as reactive as one with many. Steps, grain boundaries, dirt, later reactions, the precursor's decomposition in the gas and the growth of nuclei are left out, so a ratio of first steps' rates isn't a film's selectivity. This method's transition states missed our check against measurements: r²SCAN+rVV10 put 18 of 19, mostly of small molecules on silicon and metals, lower against the gas than experiments do, and was off by 0.38 eV on average (76% of their mean size, or 3.7 decades in a rate at 250 °C), and rev-vdW-DF2 by 0.30 eV (59%). A second check judged r²SCAN+rVV10's mean errors by pass marks that we fixed beforehand. Its measurements are mostly of small molecules, and its desorptions mostly of weakly bound ones, near 200 K. The 55 free-energy barriers to desorption from metals were 22% off, mostly too high, which passes, but is no better than guessing one value for all (rev-vdW-DF2 was 30% off, mostly too low, and misses). Without Au and Ag r²SCAN+rVV10's error is 32%, which would miss. The 31 on bare oxides and graphite were 18% off, which passes (rev-vdW-DF2 was 29% off, and misses). The 20 prefactors of desorption were 1.5 decades off, mostly too high, which only just passes, but is no better than guessing one value for all. The 16 free-energy barriers to a first reaction on metals were 26% off, mostly too low, which misses (rev-vdW-DF2 was 26% off, mostly too low, and misses). The 14 free-energy barriers to a layer's decomposition on metals were 51% off, mostly too high, which misses, and is no better than guessing one value for all (rev-vdW-DF2 was 50% off, and misses). The worst was four times too high, in a perfect layer that left its fragments no free site, and 3 more layers gave no value. The 10 chances that a precursor reacts at a collision were 4.2 decades off, too high in 8, which misses, and is no better than guessing one value for all (rev-vdW-DF2 was 4.0 decades off, too high in 8, and misses). About half of those references are our estimates from the dose that saturates a face, whereas the calculation is for its best site. The 12 chances that H₂ or CH₄ reacts at a collision with a metal were 1.6 decades off, too high in 12, which passes (rev-vdW-DF2 was 1.0 decades off, too high in 10, and passes). The 43 full layers' densities were 27% off, which misses. On metals the outcome was right for 42 of 43 molecules that react on heating, and 18 of 27 that leave whole, which misses. Another 5 of its slowest cases hadn't ended. No rate was checked for a precursor of Mo, Ru or Hf, on a native oxide, or for any precursor on a layer. The Si₃N₄ slab isn't in its lowest form. The values here count from the slab as it was prepared, unless they say otherwise.", "definitions": "Energies are electronic ones, in eV, with no zero-point term. A binding energy, a top and a reaction energy count from the surface and the molecule apart, and are negative where they lie lower. A reaction's top is its highest saddle, or what stands in for one, and its products may lie higher still. Its barrier is that top above the whole molecule's bound state, as it's given. No barrier was searched between that state and the gas or a path's start, so the desorption barrier is taken as the binding's size. A reaction's values are those of the site where its path was followed, and its product may lie lower at another. A table of the fastest reaction's rates takes each method's own fastest at each temperature. But on a layer each reaction's way in from the gas was followed too, and gives the top where it's the harder step. A layer's loss counts from the intact layer, with any co-reactant apart. It's that of one of the better-held molecules, so a weaker one may go sooner, and the last ones later. A method that has no value for it is given r²SCAN+rVV10's in the fates. Those and the uptakes are a freshly dosed layer's, before any co-reactant. A star marks what is bound to the surface, and ·H a molecule or ligand that has taken up a hydrogen.", "rates": {"about": "Rates are by transition-state theory, from each named method's energies on r²SCAN+rVV10's structures, with a value for each temperature. The spread is the range of the methods' logarithms. rev-vdW-DF2 and optB88-vdW are close kin, so their agreement shows little. Gases are ideal, with their translation, rigid rotation, symmetry number and spin. Calculated vibrations are r²SCAN+rVV10's harmonic ones, of the whole molecule and of the surface's light atoms that it engages. A small imaginary one counts as real, and any under 50 cm⁻¹ is raised to that. Vibrations from the clean face are r²SCAN+rVV10's harmonic ones for the same sort of state without the inhibitor, so they leave out any entropy that crowding takes. Estimated vibrations come from a rule of ours, which turns a gas's rigid motions into soft vibrations and is fitted to calculated ones, so their prefactors are only typical ones. On 919 calculated states, most of them outside that fit, it misses the free energy's thermal part by 12% on average (about 13-fold in a rate at 280 °C), and by far more with bulky ligands, so it's shifted to match a like calculated state where there is one. Every site is taken to cover 0.2 nm², to match the calculated one, to ignore its neighbours and to trap each molecule that strikes it while it's empty. Desorption follows from that by detailed balance. “At once” marks a constant over kT/h, about 10¹³ s⁻¹, where this theory fails and no spread is given. A reaction's rate is how fast an unreacted site is converted for good, if that were its only reaction. A product can fall back until its by-product leaves, or until a further step uses it up, which is assumed to take a second. Only the time that a site spends unreacted is counted, so a rate can exceed that step's. A reaction with no barrier, whose product lies below the bound molecule, is taken straight from the gas, with no wait as that molecule, so its rate is an upper limit. A layer's group that leaves as a molecule counts as lost only once it's in the gas. An H atom that splits off an arriving molecule on a metal is assumed not to return. The rate includes the wait for a molecule, so it can't exceed the collisions, and methods that all reach that limit may still differ on the barrier. Tunnelling, other conformers and a weakly bound molecule's free gliding are left out, so the spread isn't the whole error. These are single steps on an ideal face, and not rates of growth.", "celsius": [250, 400, 550], "pressures_Pa": {"inhibitor": 100, "co-reactant": 100}}, "surfaces": {"Mo(110)": {"is": "bare Mo(110)", "work_function_eV": {"r²SCAN+rVV10": 4.74}}, "Si₃N₄": {"is": "amorphous Si₃N₄ with 4.3 NH₂ and 4.3 NH per nm²", "note": "This is one patch of 1.2 nm² of one glass, whose sites differ from each other and from other patches'. Its top has tetrahedra that share an edge, which may be unusually reactive.", "slab's_band_edges_from_the_vacuum_eV": {"r²SCAN+rVV10": {"highest_filled": -4.53, "lowest_empty": -0.76}, "HSE06-D3(BJ)": {"highest_filled": -5.15, "lowest_empty": -0.75}}}}, "precursor_on_the_clean_surfaces": {"Mo(110)": {"cell": "1.12 nm², 64 atoms before the gas, 3×3 k-points and 510 eV", "doubts": ["Some of these results are doubtful; see the notes after them."], "whole_molecule": {"held_by": "4 bonds between its Mo and the face's Mo and 8 bonds between its Cl and the face's Mo", "shortest_distances_Å": {"its Mo to the face's Mo": 2.58, "its Cl to the face's Mo": 2.41}, "its_most_stretched_bond": "Mo–Cl, by 16%", "bader_charge_of_the_bound_molecule_e": -1.8, "binding_energy_eV": {"r²SCAN+rVV10": -6.78, "rev-vdW-DF2": -6.31, "optB88-vdW": -6.23, "spread": "0.55 eV (8%)"}, "vibrations": "calculated", "desorption": {"log10_prefactor_per_second_at_400_C": 17.4, "log10_rate_constant_per_second": {"r²SCAN+rVV10": [-46.6, -32.3, -23.3], "rev-vdW-DF2": [-42.0, -28.8, -20.4], "optB88-vdW": [-41.3, -28.2, -19.9], "spread": [5.3, 4.1, 3.4]}}}, "fastest_reaction_by_r²SCAN+rVV10_at_400_C": {"equation": "MoCl₅ → MoCl₄* + Cl*", "doubts": ["Some of these results are doubtful; see the notes after them."], "sort": "scission of its Mo–Cl bond", "bader_charge_of_the_gas's_atoms_at_its_end_e": -2.19, "reaction_energy_eV": {"r²SCAN+rVV10": -7.56, "rev-vdW-DF2": -6.98, "optB88-vdW": -6.85, "spread": "0.71 eV (9%)"}, "vibrations": "calculated", "notes_on_the_results": {"doubts": ["No barrier was found on the path to its product, so its rate is an upper limit."]}}, "notes_on_the_results": {"doubts": ["The search for poses also met a reacted state (MoCl₅ → MoCl₃* + Cl* + Cl*) at about -7.7 eV in r²SCAN+rVV10, below the bound molecule and every product on the surface that is given. No path to it is given, so the molecule may be held more firmly than these values and rates suggest."]}}, "Si₃N₄": {"cell": "1.16 nm², 105 atoms before the gas, 1×1 k-points and 510 eV", "doubts": ["Some of these results are doubtful; see the notes after them."], "whole_molecule": {"held_by": "1 bond between its Mo and the face's N and 2 hydrogen bonds between its Cl and the face's H", "shortest_distances_Å": {"its Mo to the face's N": 1.88, "its Cl to the face's H": 2.08}, "its_most_stretched_bond": "Mo–Cl, by 10%", "bader_charge_of_the_bound_molecule_e": -0.68, "binding_energy_eV": {"r²SCAN+rVV10": -2.49, "rev-vdW-DF2": -2.27, "optB88-vdW": -2.47, "HSE06-D3(BJ)": -2.83, "spread": "0.56 eV (22%)"}, "vibrations": "calculated", "desorption": {"log10_prefactor_per_second_at_400_C": 18.3, "log10_rate_constant_per_second": {"r²SCAN+rVV10": [-4.3, 0.8, 3.9], "rev-vdW-DF2": [-2.2, 5.2], "optB88-vdW": [-4.1, 0.9, 4.1], "HSE06-D3(BJ)": [-7.5, -1.8, 1.9]}}}, "fastest_reaction_by_r²SCAN+rVV10_at_400_C": {"equation": "N–H* + MoCl₅ → N–MoCl₄* + HCl", "sort": "exchange of its Cl with the face's N–H", "lengths_at_its_top_Å": {"N–H, parting": 3.25, "Mo–Cl, parting": 3.53, "Mo–N, forming": 1.92}, "vibrations": "calculated", "log10_prefactor_per_second_at_400_C": 12.4, "notes_on_the_results": {"doubts": ["At its path's end the HCl has given its proton to another atom, so its desorption energy includes its forming again."]}}, "other_reactions": [{"equation": "MoCl₅ → MoCl₅*, with new covalent bonds", "r²SCAN+rVV10": {"reaction_energy_eV": -1.59}, "notes_on_the_results": {"doubts": ["At 400 °C its product mostly falls back."]}}], "notes_on_the_results": {"doubts": ["One of the face's protons moved to, or well towards, another atom under the bound molecule. The binding includes that, and no barrier to it was searched for."]}}}, "inhibitor_on_the_clean_surfaces": {"Mo(110)": {"cell": "1.12 nm², 64 atoms before the gas, 3×3 k-points and 540 eV", "whole_molecule": {"held_by": "1 bond between its C and the face's Mo and 4 bonds between its O and the face's Mo", "shortest_distances_Å": {"its C to the face's Mo": 2.17, "its O to the face's Mo": 2.15}, "its_most_stretched_bond": "C–O, by 20%", "bader_charge_of_the_bound_molecule_e": -1.04, "binding_energy_eV": {"r²SCAN+rVV10": -2.17, "rev-vdW-DF2": -1.87, "optB88-vdW": -1.94, "spread": "0.30 eV (14%)"}, "vibrations": "calculated", "desorption": {"log10_prefactor_per_second_at_400_C": 18.3, "log10_rate_constant_per_second": {"r²SCAN+rVV10": [-2.1, 2.5, 5.3], "rev-vdW-DF2": [0.8, 4.7, 7.1], "optB88-vdW": [0.1, 4.2, 6.8], "spread": [2.9, 2.2, 1.8]}}}, "fastest_reaction_by_r²SCAN+rVV10_at_400_C": {"equation": "tBuCOOH → C₅H₉O* + O* + H*, in which further bonds part too", "sort": "scission of its O–H bond", "lengths_at_its_top_Å": {"O–H, parting": 1.26}, "bader_charge_of_the_gas's_atoms_at_its_end_e": -2.74, "vibrations": "calculated", "log10_prefactor_per_second_at_400_C": 13.1, "notes_on_the_results": {"doubts": ["Bonds other than its own changed too, and the energies include that."]}}, "other_reactions": [{"equation": "tBuCOOH → C₅H₉O₂* + H*, by C–H scission", "doubts": ["Some of these results are doubtful; see the notes after them."], "notes_on_the_results": {"doubts": ["Its reaction energy is that of a lower form of the product, to which no way was calculated."]}}]}, "Si₃N₄": {"cell": "1.16 nm², 105 atoms before the gas, 1×1 k-points and 540 eV", "whole_molecule": {"held_by": "1 hydrogen bond between its H and the face's N and 2 hydrogen bonds between its O and the face's H", "shortest_distances_Å": {"its H to the face's N": 1.59, "its O to the face's H": 1.98}, "its_most_stretched_bond": "O–H, by 8%", "bader_charge_of_the_bound_molecule_e": -0.09, "binding_energy_eV": {"r²SCAN+rVV10": -1.08, "rev-vdW-DF2": -0.99, "optB88-vdW": -1.14, "HSE06-D3(BJ)": -1.09, "ωB97M-V": -1.02, "spread": "0.15 eV (14%)"}, "vibrations": "calculated", "desorption": {"log10_prefactor_per_second_at_400_C": 17.7, "log10_rate_constant_per_second": {"r²SCAN+rVV10": [8.1, 10.3, 11.6], "rev-vdW-DF2": [8.9, 10.9, 12.1], "optB88-vdW": [7.5, 9.8, 11.2], "HSE06-D3(BJ)": [8.0, 10.2, 11.5], "ωB97M-V": [8.7, 10.7, 11.9], "spread": [1.1, 0.9]}}}, "fastest_reaction_by_r²SCAN+rVV10_at_400_C": {"equation": "NH₂* + tBuCOOH → O₂CtBu* + NH₃", "sort": "condensation of its O–H with the face's N–H group", "lengths_at_its_top_Å": {"O–H, parting": 2.84, "H–N, forming": 1.02, "Si–O, forming": 1.76}, "reaction_energy_with_the_by_product_in_the_gas_eV": {"r²SCAN+rVV10": -0.66, "rev-vdW-DF2": -0.59, "optB88-vdW": -0.74, "HSE06-D3(BJ)": -0.66, "ωB97M-V": -0.71, "spread": "0.15 eV (23%)"}, "the_same_with_the_product_settled_to_a_lower_form_which_the_rates_do_not_use_eV": {"r²SCAN+rVV10": -0.81, "rev-vdW-DF2": -0.72, "optB88-vdW": -0.88, "HSE06-D3(BJ)": -0.81, "ωB97M-V": -0.85, "spread": "0.16 eV (20%)"}, "desorption_barrier_of_the_by_product_eV": {"optB88-vdW": 0.4, "ωB97M-V": 0.41}, "vibrations": "calculated", "log10_prefactor_per_second_at_400_C": 13.2}, "other_reactions": [{"equation": "tBuCOOH → O₂CtBu* + H*, by O–H scission, opening one of the face's Si–N bonds", "notes_on_the_results": {"doubts": ["At 400 °C its product mostly falls back."]}}]}}, "inhibitor_layers": {"Mo(110)": {"form": "a layer of C₅H₉O and O from tBuCOOH, held by C–Mo and O–Mo bonds (tBuCOOH → C₅H₉O* + O* + ½ H₂)", "doubts": ["Some of these results are doubtful; see the notes after them."], "molecules_in_the_cell": 4, "molecules_per_nm2": 2.6, "height_Å": 5.0, "bonds_to_the_face_of_its_largest_fragment": {"C–Mo": {"for_each_molecule": 2.8, "mean_Å": 2.29}, "O–Mo": {"for_each_molecule": 2.8, "mean_Å": 2.19}}, "share_of_the_face_hidden_from_above": 0.9, "widest_opening_with_one_missing_Å": 4.5, "energy_of_adding_the_first_eV": {"r²SCAN+rVV10": -4.26, "rev-vdW-DF2": -3.93, "optB88-vdW": -4.0, "spread": "0.33 eV (8%)"}, "loss_by_heat": {"equation": "C₅H₉O* → C₄H₉* + CO*", "doubts": ["An acid's layer on a metal may also decompose by C–O or C–H scission, which wasn't searched, and so may go far sooner than this.", "Some of these results are doubtful; see the notes after them."], "reaction_energy_eV": {"r²SCAN+rVV10": 1.73, "rev-vdW-DF2": 1.69, "optB88-vdW": 1.71, "spread": "0.04 eV (2%)"}, "vibrations": "calculated and estimated", "log10_rate_of_crossing_its_top_per_molecule_per_second": {"r²SCAN+rVV10": [-3.0, 0.7, 3.0], "rev-vdW-DF2": [1.1, 3.3], "optB88-vdW": [-2.8, 0.8, 3.1]}, "notes_on_the_results": {"doubts": ["By r²SCAN+rVV10 at 400 °C its product mostly falls back, so its rate of crossing is an upper limit on its decomposing by this path.", "In C₅H₉O* → C₄H₉* + CO* nothing was followed to the gas. Its products lie where the path ended, which may be far above their lowest places. So the molecule may decompose nearly as fast as it crosses that top."]}}, "loss_by_H₂": {"equation": "C₅H₉O* + H₂ → C₅H₁₀O + H*", "doubts": ["Some of these results are doubtful; see the notes after them."], "note": "Its top isn't given, as no sound one was located.", "reaction_energy_with_the_by_product_in_the_gas_eV": {"r²SCAN+rVV10": 1.87, "optB88-vdW": 1.82}, "the_same_with_the_product_settled_to_a_lower_form_which_the_rates_do_not_use_eV": {"r²SCAN+rVV10": 1.71, "rev-vdW-DF2": 1.55, "optB88-vdW": 1.67, "spread": "0.16 eV (9%)"}, "vibrations": "calculated", "notes_on_the_results": {"doubts": ["One of its bonds parts where no saddle was located, so its saddle is that of another stage.", "The layer is crowded, in that its weakest molecule gains 0.5 eV less than a lone one in r²SCAN+rVV10. Any one molecule's loss can relieve that, so a fast loss may only thin the layer."]}}, "notes_on_the_results": {"doubts": ["A lone molecule's first product reacted further as DFT relaxed it, and the layer is of what it became. In a crowded layer that might not happen."]}}, "Si₃N₄": {"form": "a layer of C₅H₉O₂ from tBuCOOH, held by O–Si bonds, in place of some of the face's NH₂ (tBuCOOH + NH₂* → C₅H₉O₂* + NH₃)", "molecules_in_the_cell": 4, "molecules_per_nm2": 3.4, "height_Å": 4.2, "bonds_to_the_face": {"O–Si": {"for_each_molecule": 1.0, "mean_Å": 1.69}}, "hydrogen_bonds": {"the face's N–H to its O": {"for_each_molecule": 0.5, "mean_Å": 2.23}}, "share_of_the_face_hidden_from_above": 0.94, "widest_opening_from_above_Å": 0.9, "widest_opening_with_one_missing_Å": 4.2, "face's_protons_left_in_the_cell": {"N–H": 7}, "energy_of_adding_the_first_eV": {"r²SCAN+rVV10": -0.86, "rev-vdW-DF2": -0.8, "optB88-vdW": -0.97, "HSE06-D3(BJ)": -0.87, "ωB97M-V": -0.93, "spread": "0.17 eV (20%)"}, "loss_by_heat": {"equation": "C₅H₉O₂* + H* → tBuCOOH", "doubts": ["Some of these results are doubtful; see the notes after them."], "reaction_energy_with_the_by_product_in_the_gas_eV": {"r²SCAN+rVV10": 3.91, "rev-vdW-DF2": 3.59, "optB88-vdW": 3.92, "HSE06-D3(BJ)": 3.92, "ωB97M-V": 4.08, "spread": "0.49 eV (13%)"}, "vibrations": "calculated", "log10_rate_per_molecule_per_second": {"r²SCAN+rVV10": [-17.7, -5.6], "rev-vdW-DF2": [-14.9, -8.3, -4.3], "optB88-vdW": [-17.9, -9.7, -4.8], "HSE06-D3(BJ)": [-17.9, -10.2, -5.7], "ωB97M-V": [-19.4, -10.9, -5.9]}, "notes_on_the_results": {"doubts": ["One of its bonds parts where no saddle was located, so its saddle is that of another stage.", "The layer is crowded, in that its weakest molecule gains 0.5 eV less than a lone one in r²SCAN+rVV10. Any one molecule's loss can relieve that, so a fast loss may only thin the layer."]}}, "loss_by_H₂": {"equation": "C₅H₉O₂* + H₂ → tBuCOOH + H*", "doubts": ["Some of these results are doubtful; see the notes after them."], "reaction_energy_with_the_by_product_in_the_gas_eV": {"r²SCAN+rVV10": 1.18, "rev-vdW-DF2": 1.03, "optB88-vdW": 1.32, "HSE06-D3(BJ)": 1.04, "ωB97M-V": 1.27, "spread": "0.29 eV (25%)"}, "vibrations": "calculated", "notes_on_the_results": {"doubts": ["This is of H₂'s binding. No bound state of the whole molecule was found.", "The layer is crowded, in that its weakest molecule gains 0.5 eV less than a lone one in r²SCAN+rVV10. Any one molecule's loss can relieve that, so a fast loss may only thin the layer."]}}}}, "precursor_on_a_full_layer": {"Mo(110)": {"note": "These take the layer as given, though r²SCAN+rVV10 doesn't show it to stay at 400 or 550 °C.", "cell": "1.54 nm², with 152 atoms in the slab and its layer, 2×2 k-points and a cutoff of 540 eV", "doubts": ["Some of these results are doubtful; see the notes after them."], "whole_molecule": {"held_by": "the charge that it has traded with the surface, with no bond or hydrogen bond, going by distances", "shortest_distances_Å": {"its Cl to an inhibitor's H": 2.62}, "height_of_its_Mo_above_the_undisturbed_layer's_highest_heavy_atom_Å": 2.8, "bader_charge_of_the_bound_molecule_e": -0.61, "binding_energy_eV": {"r²SCAN+rVV10": -1.14, "rev-vdW-DF2": -0.81, "optB88-vdW": -1.0, "spread": "0.33 eV (29%)"}, "vibrations": "estimated", "desorption": {"log10_prefactor_per_second_at_400_C": 16.8, "log10_rate_constant_per_second": {"r²SCAN+rVV10": [7.2, 9.4, 10.7], "rev-vdW-DF2": [10.4, 11.8, 12.7], "optB88-vdW": [8.6, 10.5, 11.6], "spread": [2.0]}}}, "fastest_reaction_by_r²SCAN+rVV10_at_400_C": {"doubts": ["Some of these results are doubtful; see the notes after them."], "sort": "scission of its Mo–Cl bond", "reaction_energy_eV": {"r²SCAN+rVV10": -2.37, "optB88-vdW": -1.75}, "vibrations": "from the clean face and estimated", "log10_prefactor_per_second_at_400_C": 12.2, "notes_on_the_results": {"doubts": ["A constrained structure stands in for its transition state, so its rate is rough. By r²SCAN+rVV10 at 400 °C its product mostly falls back, so its rate rests on the assumed further step, and would be higher if that is quicker.", "Its top is a structure with the whole precursor held where its way in between the inhibitors was hardest in the learned potential. That top, and so the barrier, are those of getting in between the inhibitors, and not of the change in bonds.", "The search moved inhibitors by up to 2.7 Å across the face, and the energies include that. No barrier to those moves was calculated, so the layer may block more than this shows.", "Other bonds changed too, or an inhibitor was pushed up, and the energies include that."]}}, "notes_on_the_results": {"doubts": ["The bound precursor is partly or wholly an ion, with no bond to the face or the layer. Such ions repel, so this binding holds only for about one to a cell, and doesn't show that they would fill the sites. No hybrid checked that transfer of charge, which semilocal functionals tend to overstate."]}}, "Si₃N₄": {"cell": "1.16 nm², with 157 atoms in the slab and its layer, 1×1 k-points and a cutoff of 540 eV", "not_searched": ["The clean face's reaction MoCl₅ → MoCl₅*, with new covalent bonds wasn't searched here."], "whole_molecule": {"held_by": "no bond or hydrogen bond, going by distances", "shortest_distances_Å": {"its Cl to an inhibitor's H": 2.91}, "bader_charge_of_the_bound_molecule_e": -0.2, "binding_energy_eV": {"r²SCAN+rVV10": -0.53, "rev-vdW-DF2": -0.49, "optB88-vdW": -0.7, "HSE06-D3(BJ)": -0.47, "spread": "0.23 eV (43%)"}, "vibrations": "estimated", "desorption": {"log10_rate_constant_per_second": {"r²SCAN+rVV10": [12.8, "at once", "at once"], "rev-vdW-DF2": ["at once", "at once", "at once"], "optB88-vdW": [11.2, 12.4, 13.2], "HSE06-D3(BJ)": ["at once", "at once", "at once"]}}}}}, "precursor_on_a_layer_with_one_molecule_missing": {"Mo(110)": {"note": "These take the layer as given, though r²SCAN+rVV10 doesn't show it to stay at 400 or 550 °C.", "cell": "1.54 nm², with 136 atoms in the slab and its layer, 2×2 k-points and a cutoff of 540 eV", "not_searched": ["No further reaction was searched, since in the learned potential the precursor reacts freely with the face itself."], "whole_molecule": "No adsorbed state in which it stays whole is given.", "fastest_reaction_by_r²SCAN+rVV10_at_400_C": {"equation": "MoCl₅ → MoCl₄* + Cl*", "doubts": ["Some of these results are doubtful; see the notes after them."], "sort": "scission of its Mo–Cl bond", "reaction_energy_eV": {"r²SCAN+rVV10": -5.83, "rev-vdW-DF2": -5.26, "optB88-vdW": -5.22, "spread": "0.61 eV (10%)"}, "vibrations": "from the clean face", "notes_on_the_results": {"doubts": ["No barrier was found on the path to its product, so its rate is an upper limit.", "That nothing hinders its way from the gas is the learned potential's finding alone."]}}, "other_reactions": [{"equation": "MoCl₅ → its products* (Mo–Cl parted)", "doubts": ["Some of these results are doubtful; see the notes after them."], "r²SCAN+rVV10": {"reaction_energy_eV": -6.17}, "notes_on_the_results": {"doubts": ["No barrier was found.", "That nothing hinders its way from the gas is the learned potential's finding alone."]}}], "notes_on_the_results": {"doubts": ["No sound bound state of the whole precursor was found, but a pose reacted as DFT relaxed it."]}}, "Si₃N₄": {"cell": "1.16 nm², with 144 atoms in the slab and its layer, 1×1 k-points and a cutoff of 540 eV", "not_searched": ["The clean face's reaction MoCl₅ → MoCl₅*, with new covalent bonds wasn't searched here."], "whole_molecule": {"held_by": "bonding of its Mo to an inhibitor's O and hydrogen bonding of its Cl to the face's H", "shortest_distances_Å": {"its Mo to an inhibitor's O": 2.09}, "height_of_its_Mo_above_the_undisturbed_layer's_highest_heavy_atom_Å": -0.9, "bader_charge_of_the_bound_molecule_e": -0.17, "binding_energy_eV": {"r²SCAN+rVV10": -1.14, "rev-vdW-DF2": -0.97, "optB88-vdW": -1.3, "HSE06-D3(BJ)": -1.2, "spread": "0.33 eV (29%)"}, "vibrations": "estimated", "desorption": {"log10_prefactor_per_second_at_400_C": 19.1, "log10_rate_constant_per_second": {"r²SCAN+rVV10": [8.5, 10.9, 12.4], "rev-vdW-DF2": [10.2, 12.2, "at once"], "optB88-vdW": [7.0, 9.7, 11.4], "HSE06-D3(BJ)": [8.0, 10.5, 12.0], "spread": [2.5, null]}}}, "other_reactions": [{"equation": "[C₅H₉O₂]* + MoCl₅ → Cl* + [C₅H₉O₂]MoCl₄, where the inhibitor's group is in square brackets", "r²SCAN+rVV10": {"reaction_energy_with_the_by_product_in_the_gas_eV": -0.08}}]}}, "comparison": {"about": "These are calculated steps on ideal slabs, and no forecast of whether or where a film grows, even where the methods agree. A rule that we built on such steps called 22 of 50 published cases of selective deposition rightly (44%), where always saying “no selectivity” gets 25. What follows comes from the same states as the rates above. The precursor's uptake is how often an empty site gains it for at least a second. Where the bound molecule stays that long, every collision is assumed to count, less any that a calculated saddle before that state turns back. Otherwise it's the collisions times the chance of its likeliest reaction that leaves its central atom there. It has a range where a product can fall back or carry that atom off, or where the whole molecule, if it ignored its neighbours, would fill most sites but leaves within a second, as the further step that uses that state up takes a second or no time. Where r²SCAN+rVV10 has a by-product leave within that second, its calculated exit is the further step, and gives no range. By our own criterion the inhibitor stays where a lone molecule takes the layer's form within 100 s at 100 Pa, and then can't return to the gas within a second. A form that loses an H to a metal, or an acidic one to a bare metallic nitride's N or a metal's adsorbed O (whose hop to the metal is assumed), stays instead unless it's over 0.2 eV uphill in free energy, with that H adsorbed or gone as H₂ at 0.1 Pa, and always where we lack the H's energy. The layer is then taken to be complete, unless heat removes one of its molecules, or takes one over the top of a scission on a metal (other than a β hydrogen's), within a second, which may only thin it, and the precursor then has no rate. Nor has it where a form that wouldn't last crosses such a top, or loses one of two fragments other than H, sooner than it returns to the gas. Otherwise, where no form stays the surface is taken to be clean, though a few molecules may still break there, and where only another form does, whose layer wasn't calculated, the precursor has no rate. A layer is full by our own cut-off on what a further molecule gains, and a missing molecule's site is as it was before the inhibitor came. Further bonds, cross-links and reactions of a molecule's leftover ligands are left out, and only a few sorts of loss were searched. A form that has given off a by-product is assumed not to return, though on a hydroxylated oxide it might, by taking a neighbouring OH's proton.", "the_inhibitor's_fate": {"Mo(110)": {"note": "These leave out a possible way of decomposing, which wasn't searched.", "r²SCAN+rVV10": ["stays as fragments", "may decompose", "thins or decomposes"], "rev-vdW-DF2": ["stays as fragments", "may decompose", "thins or decomposes"], "optB88-vdW": ["stays as fragments", "may decompose", "thins or decomposes"]}, "Si₃N₄": {"r²SCAN+rVV10": ["stays", "stays", "stays"], "rev-vdW-DF2": ["stays", "stays", "stays"], "optB88-vdW": ["stays", "stays", "stays"], "HSE06-D3(BJ)": ["stays", "stays", "stays"], "ωB97M-V": ["stays", "stays", "stays"]}}, "log10_of_the_precursor's_uptake_on_Mo(110)_over_that_on_Si₃N₄": {"without the inhibitor": {"r²SCAN+rVV10": [0.0, 0.1, 0.5], "rev-vdW-DF2": [0.0, 0.5, "0.4 to 1.4"], "optB88-vdW": [0.0, 0.0]}}, "at_400_C": {"the inhibitor": "By r²SCAN+rVV10, on Mo(110) the inhibitor may decompose, and on Si₃N₄ it stays. On Mo(110) heat breaks up a better-held molecule of the layer in very roughly 10^-1 s (C₅H₉O* → C₄H₉* + CO*, +1.7 eV), though its fragments lie so high, where its path ended, that they would nearly always rejoin. What that leaves can differ from the calculated gap. On Mo(110) the layer is of what a lone molecule went on to become (tBuCOOH → C₅H₉O* + O* + ½ H₂) after scission of its O–H bond, which might not happen in a crowd.", "without the inhibitor": "By r²SCAN+rVV10, on Mo(110) the precursor binds by 6.8 eV and stays, and is assumed to be taken up at every collision, which is an upper limit, as any barrier on its way in is left out. On Si₃N₄ the precursor is taken up by reacting (N–H* + MoCl₅ → N–MoCl₄* + HCl), at about 10^4 s⁻¹. On Si₃N₄ that uptake is an empty site's, but most sites hold the whole molecule, and so react at about 10^2 s⁻¹. Its calculated uptake is within tenfold on the two by all 3 methods. It's over 1 s⁻¹ on both by all 3 methods."}}, "run_times": {"about": "Measured hours of all the calculations that this pair draws on, most of which other records share. A card is a GPU.", "programs": ["dft", "dft", "PET-MAD-S 1.6.0", "simple-dftd3 1.7"], "r²SCAN+rVV10": {"core_hours": 1932.25}, "rev-vdW-DF2": {"core_hours": 180.37}, "optB88-vdW": {"core_hours": 196.55}, "HSE06-D3(BJ)": {"core_hours": 25.56, "card_hours": 0.19}, "ωB97M-V": {"core_hours": 22.98, "card_hours": 0.18}, "searches, and other runs": {"core_hours": 634.48, "card_hours": 0.22}}}